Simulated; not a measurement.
{"formula": "Mn2MoAl", "space_group": "Fm-3m", "property": "magnetocrystalline anisotropy and orbital moments", "method": {"name": "r²SCAN with spin–orbit coupling, by second variation with a local stand-in for r²SCAN's exchange–correlation kernel in the spins' response", "program": "dft", "known_error": "We haven't tested its orbital moments against measurements."}, "notes": ["Orbital moments are means over a site's atoms, within atomic spheres, in second variation, and positive where parallel to the atom's spin.", "The finest k-mesh has 729 points, with 45 empty bands and a smearing of 0.1 eV.", "The remaining notes are on the crystal's structure and ground state.", "r²SCAN can give a metal moments that are too large, or that the real one lacks, and can choose the wrong order.", "r²SCAN's large moments on Mn made several metals' volumes over 5% too large in our tests."], "structure": {"cell": {"a": 6.141}, "sites": [["Mn", "8c", 0.25, 0.25, 0.25], ["Mo", "4a", 0, 0, 0], ["Al", "4b", 0.5, 0.5, 0.5]], "relaxed_in": "r²SCAN", "starting_structure": "a calculated one from the Open Quantum Materials Database"}, "values": {"anisotropy_constant_MJ_per_m3": null, "spin_magnetisation_T": 1.07, "orbital_moments_μB": {"spins along a": {"Mn": 0.007, "Mo": -0.011}}}, "ground_state": {"method": "r²SCAN", "program": "dft", "energy_above_hull_meV_per_atom": 73, "magnetic_order": "ferrimagnetic"}, "notes_on_the_results": {"notes": ["Spin–orbit coupling is added to the collinear state by second variation. In r²SCAN the spin moments within atomic spheres are Mn 3.39, Mo −1.13, Al −0.06 μB.", "The crystal and its order are cubic, so to second order in the coupling no direction is favoured. The fourth-order constant that is left isn't calculated. In a metal it is usually some hundredths of a MJ/m³, but can be much more where an atom has a large orbital moment."]}, "run_times": {"this_property": ["r²SCAN single point with force-theorem magnetic anisotropy (4 atoms, 9×9×9 k-mesh, spin-polarised): 18 s on 4 vCPUs (Intel Xeon)."]}}